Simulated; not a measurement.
{"formula": "PtAg5", "space_group": "Cm", "property": "relaxed structure and formation energy", "method": {"name": "r²SCAN", "program": "dft", "known_error": "On alloys and other crystals with few anions or none in our tests, it missed measured formation enthalpies by 0.05 eV per atom and volumes by 1.5% on average. Its competing phases and elements may have used any of our builds. Put on one zero, their energies agreed within 0.13 meV per atom in nine of ten, but about one magnetic run in fifty ended in another state."}, "notes": ["A learned potential took the relaxation's first steps, and DFT finished it. No distortion of lower symmetry was looked for, except any that an order of spins or orbitals brings, so the crystal may be unstable against one.", "The values with spin–orbit coupling rest on a further run, with no atom moved. All the others leave it out.", "The hull is built from a list of measured and predicted phases of these elements, in the same method. Most of those were relaxed by a learned potential and then loosely by DFT, which in a few left the potential's cell as it was.", "In our tests the cohesive energies of 22 transition metals missed by 0.4 eV per atom on average, and a compound carries its elements' errors in proportion.", "The states at the Fermi level are averaged over about 0.1 eV.", "A label such as Ag1 counts that element's sites, in the structure's order.", "The formation energy is relative to fcc Pt and fcc Ag."], "structure": {"cell": {"a": 10.697, "b": 2.862, "c": 6.874, "beta": 105.98}, "sites": [["Pt", "2a", 0, 0, 0], ["Ag", "2a", 0.0564, 0, 0.6132], ["Ag", "2a", 0.3349, 0, 0.6696], ["Ag", "2a", 0.3918, 0, 0.2747], ["Ag", "2a", 0.6676, 0, 0.3321], ["Ag", "2a", 0.7206, 0, 0.9458]], "relaxed_in": "r²SCAN", "before_relaxation": {"source": "a calculated one from the Alexandria database", "space_group": "Cm", "cell": {"a": 10.719, "b": 2.91, "c": 6.994, "beta": 106.43}, "sites": [["Pt", "2a", 0, 0, 0], ["Ag", "2a", 0.0557, 0, 0.6133], ["Ag", "2a", 0.3353, 0, 0.6706], ["Ag", "2a", 0.3919, 0, 0.2744], ["Ag", "2a", 0.6675, 0, 0.3323], ["Ag", "2a", 0.7205, 0, 0.9461]]}}, "values": {"formation_energy_eV_per_atom": -0.015, "energy_above_hull_meV_per_atom": 18, "cohesive_energy_eV_per_atom": 3.35, "band_gap_eV": 0.0, "states_at_fermi_level_per_eV_per_atom": 0.31, "unenhanced_sommerfeld_coefficient_mJ_per_K2_per_mol_of_atoms": 0.72, "density_g_per_cm3": 12.06, "volume_Å3_per_atom": 16.86, "magnetic_order": "none", "formation_energy_with_spin_orbit_eV_per_atom": -0.005, "band_gap_with_spin_orbit_eV": 0.0, "states_at_fermi_level_with_spin_orbit_per_eV_per_atom": 0.32, "dimensions_of_bonding": 3, "is_polar": true, "nearest_neighbours_Å": {"Ag–Ag": 2.85, "Pt–Ag": 2.85}, "neighbours": {"Pt": "10 Ag at 2.85 to 2.91 Å and 2 Pt at 2.86 Å [anticuboctahedron]", "Ag1": "11 Ag at 2.85 to 2.91 Å and 1 Pt at 2.88 Å [anticuboctahedron]", "Ag2": "2 Pt at 2.85 Å and 10 Ag at 2.86 to 2.94 Å [anticuboctahedron]", "Ag3": "2 Pt at 2.86 Å and 10 Ag at 2.86 to 2.94 Å [anticuboctahedron]", "Ag4": "10 Ag at 2.86 to 2.91 Å and 2 Pt at 2.87 Å [anticuboctahedron]", "Ag5": "9 Ag at 2.85 to 2.90 Å and 3 Pt (2 at 2.87 and 1 at 2.91 Å) [anticuboctahedron]"}, "lowest_mixture_of_other_formulas": [{"formula": "PtAg7", "space_group": "Fm-3m", "share_of_atoms": 0.8, "formation_energy_eV_per_atom": -0.026, "structure_is_from": "Alexandria"}, {"formula": "PtAg2", "space_group": "P-3m1", "share_of_atoms": 0.2, "formation_energy_eV_per_atom": -0.057, "structure_is_from": "Alexandria"}], "energy_above_that_mixture_meV_per_atom": 18}, "notes_on_the_results": {"notes": ["Another structure of this formula, one from Alexandria in space group P4/mmm, lies 9 meV per atom above the crystal.", "No lower state came from starting with parallel or opposed spins."]}, "run_times": {"relaxation_and_ground_state": ["The learned potential PET-MAD, first guess at the structure, which DFT may not use (6 atoms): 13 s on 4 vCPUs (AMD EPYC).", "r²SCAN single point, 8 runs (6 atoms): from 10 s (96 k-points, spin-polarised) to 37 s (375 k-points, spin-polarised, light settings) on 4 vCPUs, summing to 3.1 min.", "r²SCAN single point, 4 runs (12 atoms, spin-polarised, light settings): from 11 s (200 k-points) to 20 s (192 k-points) on 16 vCPUs (AMD EPYC), summing to 68 s.", "r²SCAN relaxation (6 atoms, 432 k-points, 5 steps): 12 s on 16 vCPUs (AMD EPYC).", "r²SCAN single point with band energies (6 atoms, 480 k-points, bands at 614 k-points): 44 s on 16 vCPUs (Intel Xeon).", "r²SCAN single point with density of states (6 atoms, 225 k-points, 1,800-point k-mesh for the density of states): 8 s on 16 vCPUs (AMD EPYC).", "r²SCAN+SOC single point with density of states (6 atoms, 225 k-points, 1,800-point k-mesh for the density of states): 31 s on 16 vCPUs (AMD EPYC).", "Together these used 57 vCPU-minutes."]}}